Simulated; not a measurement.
{"formula": "Ba7Bi3O2", "space_group": "I4/mmm", "property": "relaxed structure and formation energy", "method": {"name": "r²SCAN+rVV10", "program": "our DFT code", "known_error": "On compounds with a large volume per atom in our tests, it missed measured formation enthalpies by 0.06 eV per atom and volumes by 1.7% on average. Its competing phases and elements may have used one too. Put on one zero, their energies agreed within 0.13 meV per atom in nine of ten, but about one magnetic run in fifty ended in another state."}, "notes": ["A learned potential took the relaxation's first steps, and DFT finished it. No distortion of lower symmetry was looked for, except any that an order of spins or orbitals brings, so the crystal may be unstable against one.", "The values with spin–orbit coupling rest on a further run, with no atom moved. All the others leave it out. In our tests on six compounds, our DFT code and VASP differed by 0.01 eV per atom on average in the coupling's effect on the formation energy.", "The hull is built from a list of measured and predicted phases of these elements, in the same method. Most of those were relaxed by a learned potential and then loosely by DFT, which in a few left the potential's cell as it was.", "Without spin–orbit coupling, which lowers free atoms of Tl, Pb, Bi and Po, the cohesive energy is too high.", "The states at the Fermi level are averaged over about 0.1 eV.", "A label such as Ba1 counts that element's sites, in the structure's order.", "The formation energy is relative to bcc Ba, rhombohedral Bi and O₂ molecules.", "Our list of phases has no other structure of this formula, so none was compared."], "structure": {"cell": {"a": 5.355, "c": 29.121}, "sites": [["Ba", "2a", 0, 0, 0], ["Ba", "4e", 0, 0, 0.1997], ["Ba", "8g", 0, 0.5, 0.095], ["Bi", "2b", 0, 0, 0.5], ["Bi", "4e", 0, 0, 0.3209], ["O", "4e", 0, 0, 0.0936]], "relaxed_in": "r²SCAN+rVV10", "before_relaxation": {"source": "a calculated one from the Alexandria database", "space_group": "I4/mmm", "cell": {"a": 5.432, "c": 29.911}, "sites": [["Ba", "2a", 0, 0, 0], ["Ba", "4e", 0, 0, 0.2019], ["Ba", "8g", 0, 0.5, 0.0957], ["Bi", "2b", 0, 0, 0.5], ["Bi", "4e", 0, 0, 0.3209], ["O", "4e", 0, 0, 0.0915]]}}, "values": {"formation_energy_eV_per_atom": -1.732, "energy_above_hull_meV_per_atom": 17, "cohesive_energy_eV_per_atom": 4.14, "band_gap_eV": 0.0, "states_at_fermi_level_per_eV_per_atom": 0.38, "unenhanced_sommerfeld_coefficient_mJ_per_K2_per_mol_of_atoms": 0.89, "density_g_per_cm3": 6.44, "volume_Å3_per_atom": 34.79, "magnetic_order": "none", "formation_energy_with_spin_orbit_eV_per_atom": -1.719, "band_gap_with_spin_orbit_eV": 0.0, "states_at_fermi_level_with_spin_orbit_per_eV_per_atom": 0.38, "dimensions_of_bonding": 3, "is_polar": false, "nearest_neighbours_Å": {"Ba–O": 2.68, "Ba–Bi": 3.53}, "neighbours": {"Ba1": "2 O at 2.72 Å (180° apart) and 4 Bi at 3.79 Å", "Ba2": "1 O at 3.09 Å and 5 Bi (1 at 3.53 and 4 at 3.83 Å)", "Ba3": "2 O at 2.68 Å (178° apart), 4 Bi (2 at 3.63 and 2 at 3.85 Å) and 6 Ba (4 at 3.79 and 2 at 3.85 Å)", "Bi1": "12 Ba (4 at 3.79 and 8 at 3.85 Å) [cuboctahedron]", "Bi2": "9 Ba (1 at 3.53, 4 at 3.63 and 4 at 3.83 Å)", "O": "6 Ba (4 at 2.68, 1 at 2.72 and 1 at 3.09 Å) [OBa₆ octahedron, uneven bonds]"}, "lowest_mixture_of_other_formulas": [{"formula": "Ba4Bi2O", "space_group": "I4mm", "share_of_atoms": 0.875, "formation_energy_eV_per_atom": -1.729, "structure_is_from": "the Materials Project"}, {"formula": "BaO", "space_group": "Fm-3m", "share_of_atoms": 0.083, "formation_energy_eV_per_atom": -2.831, "structure_is_from": "the Materials Project"}, {"formula": "Ba", "share_of_atoms": 0.042}], "energy_above_that_mixture_meV_per_atom": 17}, "notes_on_the_results": {"notes": ["No moments survive from a start with parallel spins."]}, "run_times": {"relaxation_and_ground_state": ["The learned potential PET-MAD, first guess at the structure, which DFT may not use (12 atoms): 15 s on 4 vCPUs (Intel Xeon).", "Our DFT code, r²SCAN+rVV10 single point, 2 runs (12 atoms): 10 s (100 k-points, light settings) and 13 s (25 k-points, spin-polarised) on 4 vCPUs (AMD EPYC).", "Our DFT code, r²SCAN+rVV10 single point, 2 runs (12 atoms): 12 s (243 k-points) and 12 s (100 k-points, spin-polarised, light settings) on 16 vCPUs (AMD EPYC).", "Our DFT code, r²SCAN+rVV10 relaxation (12 atoms, 100 k-points, 6 steps): 12 s on 16 vCPUs (AMD EPYC).", "Our DFT code, r²SCAN+rVV10 single point with band energies (12 atoms, 128 k-points, bands at 65 k-points): 17 s on 16 vCPUs (AMD EPYC).", "Our DFT code, r²SCAN+rVV10 single point with density of states (12 atoms, 49 k-points, 392-point k-mesh for the density of states): 10 s on 16 vCPUs (AMD EPYC).", "Our DFT code, r²SCAN+rVV10+SOC single point with density of states (12 atoms, 49 k-points, 392-point k-mesh for the density of states): 30 s on 16 vCPUs (AMD EPYC).", "Together these used 27 vCPU-minutes."]}}